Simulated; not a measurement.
{"material": "amorphous Sn₃₆In₂₈Zn₁₈Zr₁₈ oxide", "nominal_atomic_percent": {"In": 10.45, "O": 62.69, "Sn": 13.43, "Zn": 6.72, "Zr": 6.72}, "how_its_cells_were_made": "The learned potential PET-MAD-S 1.6 cooled 6 melts of about 99 atoms (starting temperature 3300 to 4000 K) at 73 to 270 K/ps, with its pressure corrected to DFT's, to 45% of their starting temperature, and then to 300 K in a few ps. VASP, in r²SCAN+rVV10 without spin, then relaxed each glass's atoms and volume at 0 K. Springs kept the hot anions from pairing. So fast a quench leaves more disorder than a real glass has, and the composition may really crystallise or unmix.", "cell": "Number 3 of 6. One cell's values scatter about the glass's.", "atoms_in_the_cell": {"In": 10, "O": 62, "Sn": 14, "Zn": 7, "Zr": 6}, "structure": {"method": "A learned potential's quench, last relaxed in r²SCAN+rVV10 by our DFT code.", "cubic_cell_side_angstrom": 10.821, "positions_angstrom": {"In": [[8.49, 6.63, 2.15], [10.38, 4.22, 10.48], [7.04, 4.18, 9.18], [5.71, 6.29, 7.1], [5.37, 0.47, 2.87], [3.61, 4.22, 8.3], [8.27, 10.51, 2.48], [0.63, 4.6, 2.87], [3.08, 2.57, 3.42], [2.36, 9.74, 2.03]], "O": [[8.57, 5.22, 0.69], [3.66, 5.85, 6.99], [2.77, 7.96, 9.11], [2.2, 0.25, 8.1], [3.59, 3.63, 1.66], [9.77, 7.58, 6.76], [1.75, 1.29, 5.08], [6.16, 7.84, 0.01], [9.97, 0.78, 2.98], [2.85, 2.84, 6.86], [9.66, 0.61, 8.31], [0.98, 5.16, 6.76], [7.77, 6.06, 8.04], [4.46, 1.38, 4.65], [0.12, 6.08, 9.33], [7.79, 9.64, 6.74], [0.92, 6.4, 3.97], [3.52, 9.7, 6.44], [5.59, 10.41, 9.38], [9.57, 4.28, 6.21], [7.06, 4.75, 3.01], [7.55, 2.87, 5.62], [5.43, 5.46, 9.5], [5.75, 8.25, 5.78], [2.93, 5.21, 10.11], [6.7, 5.8, 5.31], [9.45, 4.02, 3.22], [0.22, 2.82, 7.93], [6.35, 10.06, 1.39], [8.57, 8.86, 9.55], [1.14, 2.57, 2.48], [0.77, 5.28, 0.97], [4.72, 3.91, 4.4], [9.39, 9.43, 4.45], [1.14, 9.49, 3.78], [3.7, 8.69, 0.69], [9.0, 6.75, 4.25], [5.7, 8.04, 8.25], [0.9, 10.58, 0.77], [4.21, 9.33, 3.16], [9.09, 8.52, 1.65], [3.82, 6.72, 4.33], [5.58, 4.01, 7.37], [6.4, 3.55, 0.34], [1.73, 7.75, 6.06], [4.81, 6.16, 1.77], [6.65, 7.44, 3.12], [3.43, 0.89, 1.96], [0.97, 8.05, 0.83], [7.14, 1.68, 2.51], [10.09, 1.75, 5.7], [0.23, 9.81, 6.39], [1.01, 2.3, 10.52], [9.37, 2.69, 0.67], [1.96, 4.09, 4.51], [4.12, 2.77, 9.79], [9.11, 4.03, 8.81], [5.18, 1.09, 7.07], [7.26, 2.13, 8.57], [9.08, 0.05, 0.45], [0.26, 9.12, 9.02], [6.85, 10.11, 4.0]], "Sn": [[0.02, 0.18, 4.68], [4.6, 8.64, 9.75], [8.29, 4.64, 4.73], [10.79, 1.45, 1.28], [5.37, 8.27, 1.81], [4.66, 4.65, 0.37], [9.46, 9.49, 7.77], [5.38, 5.66, 3.68], [10.26, 9.21, 0.13], [2.36, 5.9, 5.46], [5.6, 2.75, 5.82], [7.85, 3.4, 1.73], [1.66, 6.65, 10.5], [3.25, 0.87, 6.44]], "Zn": [[5.44, 1.54, 9.04], [4.03, 8.59, 4.94], [7.31, 10.22, 10.45], [2.87, 2.22, 0.45], [7.33, 7.33, 9.4], [0.73, 1.21, 8.91], [5.89, 9.82, 7.22]], "Zr": [[0.01, 7.97, 4.83], [9.91, 5.74, 7.63], [0.84, 3.12, 6.11], [7.52, 8.49, 4.92], [8.96, 2.31, 7.45], [1.85, 9.07, 7.62]]}}, "density": {"method": "The volume that VASP's r²SCAN+rVV10 gave after the learned potential's quench.", "known_error": "It was 4% from the measured density (root mean square) in 45 oxide glasses and dense films.", "g_per_cm3": 6.3}, "thermal_conductivity": {"method": "Calculated by the harmonic theory of Allen and Feldman, in r²SCAN+rVV10 without spin, by our plane-wave PAW DFT code. That relaxed the cell's atoms again at its volume, to 0.003 eV/Å, and found its force constants by perturbation theory, at 500 eV and Γ. They were interpolated to 4×4×4 wavevectors, with the long-ranged forces of the Born charges. A mode's diffusivity sums its couplings to the others by the heat flux, and we gave that sum's delta function a Gaussian's standard deviation of 1 meV, which is four spacings of the lower half of the modes. The modes have Bose–Einstein statistics, and the structure is frozen at every temperature. Anharmonicity, the long free paths of sound waves, any electrons' heat and a film's interfaces are left out.", "known_error": "It usually reads low, and it failed its check on films. For about 55 bulk oxide glasses at room temperature, it gave a median 0.8 of the measured value, and 0.65 to 1.1 for eight in ten. About a quarter of those were measured as diffusivities, which we multiplied by our own heat capacities. For 19 oxide and nitride films the median was 0.8 too, but that range was 0.5 to 1.6, and it predicted the changes between one laboratory's films no better than assuming none. In–Zn and In–Ga–Zn oxides read 0.45 to 0.75, and no oxide of Hf or Zr could be checked. Other temperatures are nearly unchecked, and the cold values can be much lower still, as Si₃N₄'s was at 100 K.", "at_300_k_w_per_m_k": 0.837, "along_x_y_and_z_at_300_k_w_per_m_k": [0.872, 0.813, 0.826], "by_temperature_w_per_m_k": {"100 K": 0.444, "150 K": 0.6, "200 K": 0.708, "250 K": 0.784, "300 K": 0.837, "400 K": 0.902, "500 K": 0.937, "600 K": 0.958}}, "dielectric_response": {"method": "Perturbation theory in r²SCAN+rVV10 by our DFT code, on a shifted 2×2×2 mesh, with the ions' part from the harmonic modes at Γ. One soft mode can dominate that part in a cell.", "known_error": "These weren't themselves checked against measurements. In 356 oxide cells both constants were a median 2% above those of a method in VASP, whose static constant erred by about 25% against measured oxides. That one was 1.6 to 1.8 times too high for five of nine films with much La or Zr, and only 0.4 to 0.6 of the four highest measured constants, those of Nb₂O₅, SrTa₂O₆, LaLuO₃ and a bismuth borate.", "electronic_dielectric_constant": 4.3, "static_dielectric_constant": 15.5, "mean_born_charges_e": {"In": 3.37, "O": -2.19, "Sn": 4.07, "Zn": 2.24, "Zr": 4.91}}, "notes_on_the_results": {"remarks": ["2 of the 6 melts showed Bragg peaks at first, and ended amorphous only when cooled again, faster."]}, "run_times": ["r²SCAN+rVV10 relaxation, perturbation theory with a field and Allen–Feldman sums in our DFT code (99 atoms): 644 s on 16 vCPUs (AMD EPYC)."]}